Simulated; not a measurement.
{"what": "the Hf 4f, Ta 4f, N 1s and O 1s XPS lines at a defect", "defect": "a vacancy of O", "place": "1.9 Å from the electrode's outer plane at interface 2", "stack": "monoclinic HfO₂(001) between TaN(001) electrodes", "series": ["XPS lines: A vacancy of O (3-fold in the interior), in a stack of monoclinic HfO₂(001) between TaN(001) electrodes, by its depth", "XPS lines: A vacancy of O at the interface, for monoclinic HfO₂ between electrodes, by the electrode", "XPS lines: A vacancy of O (4-fold in the interior), in a stack of monoclinic HfO₂(001) between TaN(001) electrodes, by its depth"], "model": "The clean cell has 310 atoms and an area of 132 Å², with sides of 11.5 and 11.6 Å. It repeats the electrode and the oxide with no vacuum, so it's a shorted capacitor with two interfaces, whose outer planes of metal are 19.0 Å apart. The electrode is 5 atomic planes of stoichiometric rock-salt TaN(001). It's strained by +3.4% and +2.0% in the plane, to fit the oxide, which has r²SCAN's lattice. The oxide has its exact formula, with no further oxygen for the electrode. From interface 1 to 2, its planes of 10 cations have 12, 18, 20, 20, 20, 19 and 11 O atoms before, between and after them. The electrode has drawn O outwards, so that the oxide's outer layers are rebuilt and have O vacancies of their own. The learned potential PET-MAD annealed its faces from 2200 K, with springs that kept the electrode whole and the layers from mixing. r²SCAN took the lowest of 2 such stacks, tried 28 local disturbances on it (none of the last round lowered it by over 0.06 eV), and relaxed its atoms and period. It is one model, and a real interface has many structures. ", "method": "XPS binding energies by ΔSCF in VASP 6.6.1, with plane waves to 420 eV and PAW potentials, in the meta-GGA r²SCAN, the meta-GGA LAK and the GGA PBEsol, each self-consistent. A binding energy is the total energy with one core electron taken from one atom, less the ground state's, with the atoms held. The valence electrons relax about the hole. The hole is spherical and has no spin, and the other core electrons are frozen, so there are no multiplets, spin–orbit splittings, satellites or widths. The structures were relaxed beforehand in our DFT code's r²SCAN. The runs have the one k-point (¼, ¼, 0), 0.2 eV of Gaussian smearing and no spin. The electron goes to the Fermi level, so the cell stays neutral. The hole's periodic images are removed by this study's own model of a Gaussian charge between grounded plates, with the oxide's calculated optical permittivity. The metal's electrons screen the hole, partly on its own atom, whose gain is counted in the bands within about 1 eV of the Fermi level. Holes are made only in the metal and within about 5.5 Å of it, since in so small a cell a further one and its images can pull the oxide's conduction band down to the Fermi level. The defect has the lowest form that a search found near its site, from starts that were built by rule or proposed by learned potentials. It's named as it was built, and its bonds show what it became. Only a few of the added and near atoms have a hole. Most near ones were picked for a bond to an added atom or for the largest change of their potential in our DFT code, so they aren't typical. The Fermi level sets its charge. Its own images are removed by that model too, with the static permittivity and a charge that is fitted to the far atoms' levels. The PAW files are Hf_sv_GW, N, O and Ta_sv_GW. Where mixing didn't settle, a run went on by direct minimisation, and any error from FEXCP is that first try's.", "known_errors": "Against measurements, this study's HSE06 values (r²SCAN's at metals) were off on average by 0.32 eV (28.4%) in 55 shifts of atoms at interfaces or defects (with the right sign in 50 of the 51 of 0.3 eV or more), 0.33 eV (12.1%) in 16 shifts between layers (with the right sign in 16 of the 16 of 0.3 eV or more) and 0.42 eV (42% of a typical shift of 1 eV) in 38 lines counted from another element's or from a metal's Fermi level. Our marks are 25% with nine right signs in ten for each of the first two groups, and 0.5 eV for the third. By those, the first misses. Without GeO₂'s values, whose miss led us to change Ge's PAW file, the first group was 0.29 eV (26.6%) off, and the first misses. 49 more measured values have no calculated one. A measured peak's assignment to a bonding is itself often inferred, and some were measured on another shell, as Ga's and Ge's 3d. Of the shifts in the first two groups, O's 12 were 0.50 eV (32.1%) off. As a test of the frozen core, HSE06's shifts between gas molecules were set against all-electron ΔSCF in PySCF: Hf 4f was, on average over 3 shifts, 0.29 eV (21%) too large; Ta 4f was, in one shift, 0.02 eV (1%) too small; N 1s was, on average over 5 shifts, 0.07 eV (2%) off; O 1s was, on average over 15 shifts, 0.02 eV (1%) off. The oxide's binding energies include this model's interface dipole, and are probably too high: against 18 measurements, such stacks' barriers for electrons in our DFT code's HSE06 were 0.8 eV off on average (25%) with oxidised interfaces and 1.3 eV (42%) with stoichiometric ones, mostly too low. In r²SCAN, in two stacks on Ru, a 4 × 4 mesh of k-points lowered the metal's line by 0.12 to 0.13 eV, which can be most of a metal atom's shift, and six of the oxide's by up to 0.06 eV (6% of a shift of 1 eV). In four stacks, twice the area moved eight of the oxide's lines by −0.07 to +0.12 eV. It raised most those whose hole draws part of an electron into the oxide, as happens where the barrier is low. ", "notes": ["With the defect, N7 lies 1.8 Å from its own site in the clean stack; N7 has moved onto the site of O308.", "The electrode has drawn O outwards, so that the oxide's outer layers are rebuilt and have O vacancies of their own. ", "No value is given where the hole and its periodic images pull an empty level of the oxide down to the Fermi level, and so draw electrons from the metal, which sudden photoemission need not do. That is so in r²SCAN, LAK and PBEsol for Hf266 in the clean stack and Hf173 in the clean stack.", "A hole within 3.5 Å of the metal can take much of an electron from it. Its value is then that of this well-screened state, which lies up to about 1 eV under the poorly screened one, may hold only part of the line's intensity, and doesn't count in a mean line. That is so in r²SCAN, LAK and PBEsol for Hf292 in the clean stack and Hf299 in the clean stack, and in r²SCAN and PBEsol for Hf299 with the defect."], "conventions": "A shift is positive where the binding energy is higher, and counts from a layer's mean line in the clean stack: Hf 4f and O 1s from that of the monoclinic HfO₂(001) and Ta 4f and N 1s from that of the electrode. A mean line is that of the layer's regular inner atoms, with their mean initial state and the mean screening of up to three of them. In the oxide they are those 3 to 5.5 Å from the metal, which screens them more than it would a thick film, and so unevenly that this zero is uncertain by a few tenths of an eV. A shift's initial-state part is that of the core's Kohn–Sham level in the ground state, and its final-state part is the rest, which comes from how the hole is screened. Each binding energy is calculated as a difference from the same line in a gas, and put on an absolute scale by the measured N 1s at 405.56 eV in NH₃ (as given in Huang, J. Chem. Theory Comput., 20, 7990, 2024) and O 1s at 539.9 eV in H₂O (as given in Huang, J. Chem. Theory Comput., 20, 7990, 2024). A shift uses no measured value. Bader charges are our DFT code's, in r²SCAN, without the hole. Atoms keep their numbers in the clean stack. A depth counts from the plane that divides two layers, which an interface's own atoms can lie on either side of. Added atoms follow the last. A change is an atom's binding energy with the defect, less its own in the clean stack. Places in Å count from the defect's centre, with z across the layers.", "mean_lines_of_the_clean_stack": [{"line": "Ta 4f", "layer": "electrode", "inner_atoms": 15, "of_which_a_hole_counts_in_the_mean": 1, "shift_eV": "the zero", "Ta 4f binding energy from the Fermi level, less that of gaseous TaF₅ from the vacuum, eV": {"r²SCAN": -11.95, "LAK": -11.87, "PBEsol": -11.5}, "standard_deviation_of_their_initial_state_shifts_in_PBEsol_eV": 0.22}, {"line": "N 1s", "layer": "electrode", "inner_atoms": 13, "of_which_a_hole_counts_in_the_mean": 1, "shift_eV": "the zero", "N 1s binding energy from the Fermi level, eV": {"r²SCAN": 397.71, "LAK": 397.64, "PBEsol": 398.01}, "standard_deviation_of_their_initial_state_shifts_in_PBEsol_eV": 0.23}, {"line": "Hf 4f", "layer": "monoclinic HfO₂(001)", "inner_atoms": 15, "of_which_a_hole_counts_in_the_mean": 0, "shift_eV": "the zero", "standard_deviation_of_their_initial_state_shifts_in_PBEsol_eV": 0.36}, {"line": "O 1s", "layer": "monoclinic HfO₂(001)", "inner_atoms": 36, "of_which_a_hole_counts_in_the_mean": 3, "shift_eV": "the zero", "O 1s binding energy from the Fermi level, eV": {"r²SCAN": 531.67, "LAK": 531.7, "PBEsol": 531.68}, "standard_deviation_of_their_initial_state_shifts_in_PBEsol_eV": 0.31, "part of the line that is screening by the other layers, in the continuum model, eV": -0.33}], "the_same_atoms_in_the_clean_stack": [{"atom": "Hf299", "place": "2.2 Å into the monoclinic HfO₂(001) from the electrode's outer plane at interface 2", "bonds_angstrom": {"O289": 2.035, "O304": 2.039, "N7": 2.098, "O308": 2.137, "O278": 2.301, "O302": 2.526}, "bader_charge": 2.47, "Hf 4f binding energy from the Fermi level, less that of gaseous HfF₄ from the vacuum, eV": {"r²SCAN": -8.93, "LAK": -8.81, "PBEsol": -8.87}, "its_gain_of_electrons_with_the_hole_in_r²SCAN": 0.43}, {"atom": "Ta26", "place": "in the electrode's outer plane at interface 2", "bonds_angstrom": {"O308": 2.056, "N51": 2.129, "N11": 2.191, "N1": 2.214, "N23": 2.307, "N7": 2.562, "Ta45": 2.75}, "bader_charge": 2.0, "Ta 4f shift, eV": {"r²SCAN": 0.26, "LAK": 0.25, "PBEsol": 0.26}, "parts_of_PBEsol's_shift_eV": {"initial_state": 0.25, "final_state": 0.01}, "Ta 4f binding energy from the Fermi level, less that of gaseous TaF₅ from the vacuum, eV": {"r²SCAN": -11.69, "LAK": -11.61, "PBEsol": -11.25}}, {"atom": "N7", "place": "in the electrode's outer plane at interface 2", "bonds_angstrom": {"Hf299": 2.098, "Ta41": 2.164, "Ta12": 2.206, "Ta19": 2.25, "Ta25": 2.278, "Ta26": 2.562}, "bader_charge": -1.78, "N 1s shift, eV": {"r²SCAN": 0.18, "LAK": 0.18, "PBEsol": 0.17}, "parts_of_PBEsol's_shift_eV": {"initial_state": 0.06, "final_state": 0.11}, "N 1s binding energy from the Fermi level, eV": {"r²SCAN": 397.88, "LAK": 397.82, "PBEsol": 398.18}}, {"atom": "O303", "place": "3.2 Å into the monoclinic HfO₂(001) from the electrode's outer plane at interface 2", "bonds_angstrom": {"Hf293": 1.91, "Hf298": 1.938}, "bond_angles_degrees": [134], "bader_charge": -1.27, "O 1s shift, eV": {"r²SCAN": -0.74, "LAK": -0.72, "PBEsol": -0.73}, "parts_of_PBEsol's_shift_eV": {"initial_state": -0.76, "final_state": 0.03}, "O 1s binding energy from the Fermi level, eV": {"r²SCAN": 530.93, "LAK": 530.98, "PBEsol": 530.95}, "its_gain_of_electrons_with_the_hole_in_r²SCAN": 0.0}], "with_the_defect": [{"place": "1.9 Å into the monoclinic HfO₂(001) from the electrode's outer plane at interface 2", "new_bonds_angstrom": {"N7–Hf293": 2.15, "O283–Hf299": 2.43}, "broken_bonds_angstrom": {"N7–Ta12": 3.64, "N7–Ta41": 3.65}, "atoms_with_a_hole": [{"atom": "Hf299", "which": "2.6 Å from the defect's centre", "place": "2.5 Å into the monoclinic HfO₂(001) from the electrode's outer plane at interface 2", "bonds_angstrom": {"O304": 1.981, "O289": 2.093, "N7": 2.099, "O278": 2.197, "O283": 2.428, "O302": 2.682}, "bader_charge": 2.28, "Hf 4f binding energy from the Fermi level, less that of gaseous HfF₄ from the vacuum, eV": {"r²SCAN": -9.4, "LAK": -9.28, "PBEsol": -9.3}, "its_gain_of_electrons_with_the_hole_in_r²SCAN": 0.38, "change_eV": {"r²SCAN": -0.47, "LAK": -0.47, "PBEsol": -0.43}, "parts_of_PBEsol's_change_eV": {"initial_state": -0.42, "final_state": -0.01}}, {"atom": "Ta26", "which": "2.1 Å from the defect's centre", "place": "in the electrode's outer plane at interface 2", "bonds_angstrom": {"N7": 2.057, "N11": 2.133, "N51": 2.15, "N1": 2.253, "N23": 2.379}, "bader_charge": 1.88, "Ta 4f shift, eV": {"r²SCAN": -0.03, "LAK": 0.01, "PBEsol": -0.07}, "parts_of_PBEsol's_shift_eV": {"initial_state": -0.11, "final_state": 0.04}, "Ta 4f binding energy from the Fermi level, less that of gaseous TaF₅ from the vacuum, eV": {"r²SCAN": -11.97, "LAK": -11.86, "PBEsol": -11.58}, "change_eV": {"r²SCAN": -0.29, "LAK": -0.24, "PBEsol": -0.33}, "parts_of_PBEsol's_change_eV": {"initial_state": -0.36, "final_state": 0.03}}, {"atom": "N7", "which": "0.8 Å from the defect's centre", "place": "1.5 Å into the monoclinic HfO₂(001) from the electrode's outer plane at interface 2", "bonds_angstrom": {"Ta26": 2.057, "Hf299": 2.099, "Hf293": 2.149, "Ta25": 2.515, "Ta19": 2.684}, "bader_charge": -1.73, "N 1s shift, eV": {"r²SCAN": -0.66, "LAK": -0.67, "PBEsol": -0.71}, "parts_of_PBEsol's_shift_eV": {"initial_state": -0.8, "final_state": 0.09}, "N 1s binding energy from the Fermi level, eV": {"r²SCAN": 397.05, "LAK": 396.96, "PBEsol": 397.3}, "its_gain_of_electrons_with_the_hole_in_r²SCAN": 0.0, "change_eV": {"r²SCAN": -0.84, "LAK": -0.85, "PBEsol": -0.88}, "parts_of_PBEsol's_change_eV": {"initial_state": -0.86, "final_state": -0.02}}, {"atom": "O303", "which": "2.5 Å from the defect's centre", "place": "2.7 Å into the monoclinic HfO₂(001) from the electrode's outer plane at interface 2", "bonds_angstrom": {"Hf293": 1.9, "Hf298": 1.951}, "bond_angles_degrees": [140], "bader_charge": -1.26, "O 1s shift, eV": {"r²SCAN": -1.1, "LAK": -1.1, "PBEsol": -1.04}, "parts_of_PBEsol's_shift_eV": {"initial_state": -0.84, "final_state": -0.2}, "O 1s binding energy from the Fermi level, eV": {"r²SCAN": 530.57, "LAK": 530.6, "PBEsol": 530.64}, "its_gain_of_electrons_with_the_hole_in_r²SCAN": 0.0, "change_eV": {"r²SCAN": -0.36, "LAK": -0.38, "PBEsol": -0.31}, "parts_of_PBEsol's_change_eV": {"initial_state": -0.08, "final_state": -0.23}}], "near_atoms_angstrom": {"N7": [0.04, 0.7, 0.35], "Hf293": [0.37, -0.52, -1.38], "Ta26": [0.12, -0.56, 1.98], "O303": [0.5, -2.34, -0.83], "Hf299": [-0.47, 2.47, -0.65], "O284": [-1.59, -0.81, -2.22], "O278": [-0.16, 1.36, -2.53], "O287": [2.34, -0.14, -1.69], "N1": [-2.1, -0.88, 1.8], "N23": [2.42, 0.0, 1.8], "O289": [-2.43, 1.77, -0.48], "Ta19": [-2.14, 1.54, 1.67], "Ta25": [1.6, 2.1, 1.74], "N11": [0.61, -2.64, 1.89], "O302": [2.19, 2.54, -0.32], "Hf300": [-2.86, -2.0, -1.13], "O273": [0.7, -1.41, -3.36]}, "PBEsol's initial-state changes of the near atoms' lines, with no hole, eV": {"N7 1s": -0.86, "Hf293 4f": 0.27, "Ta26 4f": -0.36, "O303 1s": -0.08, "Hf299 4f": -0.42, "O284 1s": 0.0, "O278 1s": 0.04, "O287 1s": -0.1, "N1 1s": 0.09, "N23 1s": -0.05, "O289 1s": 0.01, "Ta19 4f": 0.32, "Ta25 4f": -0.05, "N11 1s": -0.42, "O302 1s": -0.14, "Hf300 4f": -0.08, "O273 1s": 0.03}}], "agreement_of_the_functionals_on_the_changes": {"margin": 0.1, "all methods": {"on_each_atom's_sign": {"agree": 4, "disagree": 0}, "on_each_pair's_order": {"agree": 3, "disagree": 0, "too_close_to_tell": 3}}, "LAK against r²SCAN": {"on_each_atom's_sign": {"agree": 4, "disagree": 0}, "on_each_pair's_order": {"agree": 4, "disagree": 0, "too_close_to_tell": 2}, "mean_difference": 0.005, "mean_absolute_difference_as_percent_of_the_mean_size": 4.1, "mean_absolute_difference_in_changes_between_atoms_as_percent_of_their_mean_size": 12.5}, "PBEsol against r²SCAN": {"on_each_atom's_sign": {"agree": 4, "disagree": 0}, "on_each_pair's_order": {"agree": 4, "disagree": 0, "too_close_to_tell": 2}, "mean_difference": 0.0025, "mean_absolute_difference_as_percent_of_the_mean_size": 8.7, "mean_absolute_difference_in_changes_between_atoms_as_percent_of_their_mean_size": 19.9}}, "median minutes for one hole on 32 CPUs, with each functional starting from the last one's orbitals": {"PBEsol": 16.2, "r²SCAN": 9.7, "LAK": 13.6}, "run_times": ["single points of the ground state in VASP, in PBEsol, then r²SCAN, then LAK, 2 runs (309 to 310 atoms): 1,639 to 1,790 s each on 32 vCPUs (AMD EPYC).", "single points with a core hole in VASP, in PBEsol, then r²SCAN, then LAK, 16 runs (309 to 310 atoms): 1,599 to 6,089 s each on 32 vCPUs (AMD EPYC, Intel Xeon)."]}